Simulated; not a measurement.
{"material": "Si₀.₁₅₆₂₅Ge₀.₈₄₃₇₅/Si₀.₅Ge₀.₅ on Si₀.₅Ge₀.₅(001)", "family": "junctions of silicon, germanium and tin", "design": {"substrate": "Si0.5Ge0.5", "face": "001", "first": "Si0.15625Ge0.84375", "second": "Si0.5Ge0.5"}, "junction": "Si₀.₁₅₆₂₅Ge₀.₈₄₃₇₅/Si₀.₅Ge₀.₅ on Si₀.₅Ge₀.₅(001)", "substrate": "Si0.5Ge0.5", "face": "001", "method": "VASP. Each layer is strained to the substrate's lattice and relaxed in r²SCAN+rVV10. Its band edges are HSE06's, plus the shift that spin–orbit coupling gives the valence edge in r²SCAN. A superlattice of the two, relaxed in r²SCAN, lines them up. An alloy's conduction edge is the centre of its lowest unfolded valley. Its valence edge comes from the centre of its cell's three top levels, split again by the standard three-band formula, with its parents' calculated splitting under this strain and the cell's own strength of spin–orbit coupling.", "check_against_measurements": {"summary": "Against 19 measured junctions on (001), the barrier for holes missed by 0.10 eV on average, which passed narrowly. Most were measured by only one laboratory each, 17 have pure silicon as one side, and only three differ in tin, by up to 10%. The four barriers for electrons all join silicon to alloys with at most 35% germanium, so those in germanium-rich or tin alloys are unchecked, as are junctions of germanium with its tin alloys, the (110) face and the gaps.", "properties": {"barrier for holes": {"bar": "met", "least_change_taken_as_resolved": "0.2 eV"}, "barrier for electrons": {"bar": "missed, with only four measured junctions against the six needed, though those were 0.05 eV off on average", "least_change_taken_as_resolved": "0.2 eV"}}}, "limits": "The atoms are at rest and the interfaces abrupt. Each layer is taken as coherent and uniform, whether or not it could be grown so. This method's gaps are mostly too small, by up to about 0.3 eV in cubic III–V compounds, 0.5 in cubic II–VI ones and 0.9 in ZnO, so it can close a narrow gap that is really open. Against the centre of the top levels in cells of 256 atoms, in r²SCAN without spin–orbit coupling, an alloy's valence edge was mostly within 0.04 eV, but up to 0.12 too low in alloys of very unlike anions, whose highest, partly localised level lay up to 0.18 above it. The small cell also mixes the valleys, so the conduction edge can lie 0.3 eV above the cell's lowest level, and is then uncertain by about 0.1.", "definition": "A barrier is the step in energy that a carrier meets in passing from the first layer into the second, as the mean of the superlattice's two interfaces. For electrons it is the second layer's conduction edge less the first's, and for holes the first layer's valence edge less the second's.", "barriers_eV": {"HSE06": {"electrons": -0.188, "holes": 0.335}, "HSE06 with spin–orbit coupling": {"electrons": -0.188, "holes": 0.361}}, "alignment_as_calculated": "of type II, with electrons in the second layer and holes in the first, whose edges lie 0.61 eV apart, though its smaller barrier is near enough to zero for the method's error to change the type", "first_layer": {"material": "Si0.15625Ge0.84375", "cell": "one special quasirandom structure of 32 atoms", "unstrained_a_by_Vegards_law_A": 5.616, "mean_strain_in_plane_percent": -1.34, "strain_along_growth_axis_percent": 0.86, "mean_tensile_stress_in_plane_GPa": -2.0, "mean_bond_lengths_A": {"Ge–Ge": 2.43, "Si–Ge": 2.39, "Si–Si": 2.352}, "band_gap_eV": {"HSE06": 0.88, "HSE06 with spin–orbit coupling": 0.794}, "HSE06_valleys_above_conduction_edge_eV": {"Δ": [0.0, 0.0, 0.19], "L": [0.09, 0.11, 0.1, 0.1], "X": [0.13, 0.14, 0.32], "Γ": [0.63]}, "splitting_of_top_two_valence_bands_from_its_parents_under_this_strain_eV": 0.095, "small_cells_own_highest_level_above_the_valence_edge_eV": -0.002, "structure_before_relaxing": {"cell_A": [[7.836, 0.0, 0.0], [0.0, 7.836, 0.0], [0.0, 0.0, 11.375]], "symbols": ["Si", "Ge", "Ge", "Ge", "Si", "Ge", "Ge", "Ge", "Ge", "Ge", "Ge", "Ge", "Si", "Ge", "Ge", "Ge", "Ge", "Ge", "Si", "Si", "Ge", "Ge", "Ge", "Ge", "Ge", "Ge", "Ge", "Ge", "Ge", "Ge", "Ge", "Ge"], "positions_A": [[0.0, 0.0, 0.711], [1.959, 0.0, 2.133], [1.959, 1.959, 3.555], [0.0, 1.959, 4.976], [0.0, 0.0, 6.398], [1.959, 0.0, 7.82], [1.959, 1.959, 9.242], [0.0, 1.959, 10.664], [0.0, 3.918, 0.711], [1.959, 3.918, 2.133], [1.959, 5.877, 3.555], [0.0, 5.877, 4.976], [0.0, 3.918, 6.398], [1.959, 3.918, 7.82], [1.959, 5.877, 9.242], [0.0, 5.877, 10.664], [3.918, 0.0, 0.711], [5.877, 0.0, 2.133], [5.877, 1.959, 3.555], [3.918, 1.959, 4.976], [3.918, 0.0, 6.398], [5.877, 0.0, 7.82], [5.877, 1.959, 9.242], [3.918, 1.959, 10.664], [3.918, 3.918, 0.711], [5.877, 3.918, 2.133], [5.877, 5.877, 3.555], [3.918, 5.877, 4.976], [3.918, 3.918, 6.398], [5.877, 3.918, 7.82], [5.877, 5.877, 9.242], [3.918, 5.877, 10.664]]}, "structure_after_relaxing": {"cell_A": [[7.836, 0.0, 0.0], [0.0, 7.836, 0.0], [0.0, 0.0, 11.329]], "symbols": ["Si", "Ge", "Ge", "Ge", "Si", "Ge", "Ge", "Ge", "Ge", "Ge", "Ge", "Ge", "Si", "Ge", "Ge", "Ge", "Ge", "Ge", "Si", "Si", "Ge", "Ge", "Ge", "Ge", "Ge", "Ge", "Ge", "Ge", "Ge", "Ge", "Ge", "Ge"], "positions_A": [[-0.005, 0.008, 0.722], [1.931, 0.006, 2.115], [1.974, 1.954, 3.57], [-0.027, 1.959, 4.979], [-0.003, 0.005, 6.366], [1.936, 0.008, 7.753], [1.947, 1.955, 9.197], [-0.0, 1.931, 10.643], [-0.006, 3.909, 0.72], [1.958, 3.912, 2.136], [1.945, 5.881, 3.546], [-0.001, 5.877, 5.004], [-0.003, 3.913, 6.366], [1.932, 3.911, 7.759], [1.95, 5.881, 9.192], [-0.004, 5.905, 10.65], [3.922, 0.004, 0.715], [5.904, 0.032, 2.137], [5.864, 1.954, 3.569], [3.944, 1.955, 4.928], [3.923, 0.031, 6.343], [5.901, 0.003, 7.759], [5.889, 1.955, 9.197], [3.918, 1.958, 10.608], [3.923, 3.914, 0.715], [5.877, 3.886, 2.162], [5.89, 5.882, 3.546], [3.918, 5.882, 4.949], [3.923, 3.887, 6.343], [5.905, 3.915, 7.766], [5.886, 5.881, 9.193], [3.922, 5.878, 10.614]]}}, "second_layer": {"material": "Si0.5Ge0.5", "cell": "one special quasirandom structure of 32 atoms", "unstrained_a_by_Vegards_law_A": 5.541, "mean_strain_in_plane_percent": 0.0, "strain_along_growth_axis_percent": -0.26, "mean_tensile_stress_in_plane_GPa": 0.2, "mean_bond_lengths_A": {"Ge–Ge": 2.439, "Si–Ge": 2.396, "Si–Si": 2.359}, "band_gap_eV": {"HSE06": 1.027, "HSE06 with spin–orbit coupling": 0.968}, "HSE06_valleys_above_conduction_edge_eV": {"Δ": [0.06, 0.06, 0.0], "X": [0.2, 0.2, 0.13], "L": [0.46, 0.46, 0.46, 0.46], "Γ": [1.49]}, "splitting_of_top_two_valence_bands_from_its_parents_under_this_strain_eV": 0.0, "small_cells_own_highest_level_above_the_valence_edge_eV": 0.003, "structure_before_relaxing": {"cell_A": [[7.836, 0.0, 0.0], [0.0, 7.836, 0.0], [0.0, 0.0, 11.082]], "symbols": ["Ge", "Si", "Ge", "Ge", "Ge", "Ge", "Si", "Ge", "Si", "Si", "Si", "Ge", "Si", "Ge", "Ge", "Ge", "Ge", "Si", "Si", "Si", "Ge", "Ge", "Ge", "Si", "Si", "Si", "Ge", "Si", "Si", "Ge", "Si", "Si"], "positions_A": [[0.0, 0.0, 0.693], [1.959, 0.0, 2.078], [1.959, 1.959, 3.463], [0.0, 1.959, 4.848], [0.0, 0.0, 6.234], [1.959, 0.0, 7.619], [1.959, 1.959, 9.004], [0.0, 1.959, 10.389], [0.0, 3.918, 0.693], [1.959, 3.918, 2.078], [1.959, 5.877, 3.463], [0.0, 5.877, 4.848], [0.0, 3.918, 6.234], [1.959, 3.918, 7.619], [1.959, 5.877, 9.004], [0.0, 5.877, 10.389], [3.918, 0.0, 0.693], [5.877, 0.0, 2.078], [5.877, 1.959, 3.463], [3.918, 1.959, 4.848], [3.918, 0.0, 6.234], [5.877, 0.0, 7.619], [5.877, 1.959, 9.004], [3.918, 1.959, 10.389], [3.918, 3.918, 0.693], [5.877, 3.918, 2.078], [5.877, 5.877, 3.463], [3.918, 5.877, 4.848], [3.918, 3.918, 6.234], [5.877, 3.918, 7.619], [5.877, 5.877, 9.004], [3.918, 5.877, 10.389]]}, "structure_after_relaxing": {"cell_A": [[7.836, 0.0, 0.0], [0.0, 7.836, 0.0], [0.0, 0.0, 11.053]], "symbols": ["Ge", "Si", "Ge", "Ge", "Ge", "Ge", "Si", "Ge", "Si", "Si", "Si", "Ge", "Si", "Ge", "Ge", "Ge", "Ge", "Si", "Si", "Si", "Ge", "Ge", "Ge", "Si", "Si", "Si", "Ge", "Si", "Si", "Ge", "Si", "Si"], "positions_A": [[0.0, -0.0, 0.748], [1.976, -0.028, 2.099], [1.989, 1.974, 3.428], [-0.031, 1.99, 4.814], [-0.0, 0.0, 6.221], [1.977, 0.031, 7.628], [1.989, 1.977, 9.006], [0.031, 1.989, 10.385], [0.0, 3.918, 0.743], [1.973, 3.946, 2.046], [1.99, 5.862, 3.428], [0.031, 5.846, 4.814], [-0.0, 3.918, 6.218], [1.974, 3.888, 7.569], [1.989, 5.86, 9.006], [-0.031, 5.847, 10.385], [3.918, 0.0, 0.689], [5.86, 0.028, 2.099], [5.847, 1.974, 3.428], [3.946, 1.989, 4.813], [3.918, -0.0, 6.162], [5.859, -0.031, 7.628], [5.848, 1.976, 9.006], [3.89, 1.989, 10.383], [3.918, 3.918, 0.689], [5.863, 3.89, 2.046], [5.847, 5.862, 3.428], [3.89, 5.847, 4.813], [3.918, 3.918, 6.164], [5.862, 3.948, 7.569], [5.847, 5.859, 9.006], [3.946, 5.847, 10.383]]}}, "superlattice_before_relaxing": {"cell_A": [[7.836, 0.0, 0.0], [0.0, 7.836, 0.0], [0.0, 0.0, 33.572]], "symbols": ["Si", "Ge", "Ge", "Ge", "Si", "Ge", "Ge", "Ge", "Ge", "Ge", "Ge", "Ge", "Si", "Ge", "Ge", "Ge", "Ge", "Ge", "Si", "Si", "Ge", "Ge", "Ge", "Ge", "Ge", "Ge", "Ge", "Ge", "Ge", "Ge", "Ge", "Ge", "Si", "Ge", "Ge", "Ge", "Ge", "Ge", "Ge", "Ge", "Ge", "Ge", "Si", "Si", "Ge", "Ge", "Ge", "Ge", "Ge", "Si", "Ge", "Ge", "Ge", "Ge", "Si", "Ge", "Si", "Si", "Si", "Ge", "Si", "Ge", "Ge", "Ge", "Ge", "Si", "Si", "Si", "Ge", "Ge", "Ge", "Si", "Si", "Si", "Ge", "Si", "Si", "Ge", "Si", "Si", "Ge", "Si", "Ge", "Ge", "Si", "Si", "Si", "Ge", "Ge", "Si", "Si", "Si", "Si", "Si", "Ge", "Si"], "positions_A": [[7.831, 0.008, 0.722], [1.931, 0.006, 2.115], [1.974, 1.954, 3.57], [7.809, 1.959, 4.979], [7.833, 0.005, 6.366], [1.936, 0.008, 7.753], [1.947, 1.955, 9.197], [7.836, 1.931, 10.643], [7.83, 3.909, 0.72], [1.958, 3.912, 2.136], [1.945, 5.881, 3.546], [7.835, 5.877, 5.004], [7.833, 3.913, 6.366], [1.932, 3.911, 7.759], [1.95, 5.881, 9.192], [7.832, 5.905, 10.65], [3.922, 0.004, 0.715], [5.904, 0.032, 2.137], [5.864, 1.954, 3.569], [3.944, 1.955, 4.928], [3.923, 0.031, 6.343], [5.901, 0.003, 7.759], [5.889, 1.955, 9.197], [3.918, 1.958, 10.608], [3.923, 3.914, 0.715], [5.877, 3.886, 2.162], [5.89, 5.882, 3.546], [3.918, 5.882, 4.949], [3.923, 3.887, 6.343], [5.905, 3.915, 7.766], [5.886, 5.881, 9.193], [3.922, 5.878, 10.614], [7.831, 0.008, 12.05], [1.931, 0.006, 13.443], [1.974, 1.954, 14.898], [7.809, 1.959, 16.308], [7.83, 3.909, 12.049], [1.958, 3.912, 13.465], [1.945, 5.881, 14.875], [7.835, 5.877, 16.332], [3.922, 0.004, 12.044], [5.904, 0.032, 13.466], [5.864, 1.954, 14.897], [3.944, 1.955, 16.257], [3.923, 3.914, 12.043], [5.877, 3.886, 13.49], [5.89, 5.882, 14.875], [3.918, 5.882, 16.278], [0.0, 7.836, 17.741], [1.976, 7.808, 19.092], [1.989, 1.974, 20.421], [7.806, 1.99, 21.807], [7.836, 0.0, 23.214], [1.977, 0.031, 24.621], [1.989, 1.977, 25.999], [0.031, 1.989, 27.378], [0.0, 3.918, 17.736], [1.973, 3.946, 19.039], [1.99, 5.862, 20.421], [0.031, 5.846, 21.808], [0.0, 3.918, 23.211], [1.974, 3.888, 24.562], [1.989, 5.86, 26.0], [7.805, 5.847, 27.378], [3.918, 0.0, 17.682], [5.86, 0.028, 19.092], [5.847, 1.974, 20.421], [3.946, 1.989, 21.806], [3.918, 0.0, 23.155], [5.859, 7.806, 24.621], [5.848, 1.976, 26.0], [3.89, 1.989, 27.376], [3.918, 3.918, 17.682], [5.863, 3.89, 19.039], [5.847, 5.862, 20.421], [3.89, 5.847, 21.806], [3.918, 3.918, 23.157], [5.862, 3.948, 24.562], [5.847, 5.859, 25.999], [3.946, 5.847, 27.376], [0.0, 7.836, 28.794], [1.976, 7.808, 30.145], [1.989, 1.974, 31.474], [7.806, 1.99, 32.86], [0.0, 3.918, 28.788], [1.973, 3.946, 30.092], [1.99, 5.862, 31.474], [0.031, 5.846, 32.86], [3.918, 0.0, 28.735], [5.86, 0.028, 30.145], [5.847, 1.974, 31.474], [3.946, 1.989, 32.859], [3.918, 3.918, 28.735], [5.863, 3.89, 30.092], [5.847, 5.862, 31.474], [3.89, 5.847, 32.859]]}, "superlattice_after_relaxing": {"cell_A": [[7.836, 0.0, 0.0], [0.0, 7.836, 0.0], [0.0, 0.0, 33.572]], "symbols": ["Si", "Ge", "Ge", "Ge", "Si", "Ge", "Ge", "Ge", "Ge", "Ge", "Ge", "Ge", "Si", "Ge", "Ge", "Ge", "Ge", "Ge", "Si", "Si", "Ge", "Ge", "Ge", "Ge", "Ge", "Ge", "Ge", "Ge", "Ge", "Ge", "Ge", "Ge", "Si", "Ge", "Ge", "Ge", "Ge", "Ge", "Ge", "Ge", "Ge", "Ge", "Si", "Si", "Ge", "Ge", "Ge", "Ge", "Ge", "Si", "Ge", "Ge", "Ge", "Ge", "Si", "Ge", "Si", "Si", "Si", "Ge", "Si", "Ge", "Ge", "Ge", "Ge", "Si", "Si", "Si", "Ge", "Ge", "Ge", "Si", "Si", "Si", "Ge", "Si", "Si", "Ge", "Si", "Si", "Ge", "Si", "Ge", "Ge", "Si", "Si", "Si", "Ge", "Ge", "Si", "Si", "Si", "Si", "Si", "Ge", "Si"], "positions_A": [[7.83, 0.013, 0.707], [1.938, 0.014, 2.089], [1.979, 1.952, 3.559], [7.807, 1.958, 4.962], [7.833, 0.005, 6.353], [1.934, 0.009, 7.746], [1.944, 1.954, 9.194], [7.836, 1.93, 10.648], [7.83, 3.904, 0.717], [1.966, 3.905, 2.12], [1.949, 5.884, 3.521], [7.838, 5.878, 4.984], [7.833, 3.913, 6.352], [1.93, 3.91, 7.753], [1.948, 5.883, 9.189], [7.832, 5.907, 10.654], [3.924, 0.005, 0.668], [5.898, 0.029, 2.115], [5.859, 1.953, 3.55], [3.946, 1.954, 4.92], [3.923, 0.031, 6.337], [5.904, 0.003, 7.752], [5.892, 1.954, 9.194], [3.918, 1.957, 10.605], [3.924, 3.913, 0.678], [5.87, 3.89, 2.146], [5.886, 5.884, 3.533], [3.916, 5.883, 4.938], [3.923, 3.888, 6.335], [5.908, 3.915, 7.759], [5.889, 5.883, 9.189], [3.923, 5.88, 10.61], [7.831, 0.009, 12.063], [1.935, 0.003, 13.457], [1.981, 1.96, 14.904], [7.814, 1.983, 16.304], [7.831, 3.91, 12.054], [1.963, 3.916, 13.468], [1.952, 5.877, 14.893], [7.829, 5.853, 16.332], [3.922, 0.004, 12.048], [5.901, 0.035, 13.48], [5.858, 1.961, 14.912], [3.94, 1.976, 16.284], [3.923, 3.915, 12.038], [5.873, 3.885, 13.491], [5.884, 5.877, 14.882], [3.925, 5.86, 16.309], [-0.005, 7.844, 17.74], [1.973, 7.825, 19.089], [1.985, 1.976, 20.431], [7.803, 1.991, 21.815], [7.837, -0.004, 23.216], [1.977, 0.03, 24.628], [1.99, 1.979, 26.007], [0.032, 1.993, 27.388], [-0.004, 3.91, 17.721], [1.974, 3.927, 19.023], [1.992, 5.859, 20.398], [0.036, 5.844, 21.799], [0.001, 3.921, 23.212], [1.974, 3.888, 24.565], [1.989, 5.857, 26.007], [7.804, 5.843, 27.387], [3.924, 0.033, 17.697], [5.864, 0.027, 19.1], [5.85, 1.976, 20.422], [3.947, 1.99, 21.807], [3.917, -0.002, 23.156], [5.858, 7.803, 24.627], [5.847, 1.979, 26.007], [3.889, 1.994, 27.387], [3.924, 3.886, 17.669], [5.863, 3.889, 19.034], [5.845, 5.859, 20.421], [3.885, 5.846, 21.8], [3.917, 3.919, 23.157], [5.862, 3.951, 24.564], [5.845, 5.857, 26.008], [3.945, 5.842, 27.386], [0.001, 7.835, 28.798], [1.978, 7.802, 30.145], [1.989, 1.961, 31.475], [7.81, 1.935, 32.864], [0.001, 3.919, 28.805], [1.969, 3.952, 30.119], [1.986, 5.874, 31.504], [0.017, 5.9, 32.89], [3.916, -0.002, 28.735], [5.857, 0.028, 30.14], [5.846, 1.961, 31.483], [3.941, 1.963, 32.861], [3.917, 3.92, 28.758], [5.866, 3.889, 30.114], [5.849, 5.875, 31.481], [3.902, 5.873, 32.873]]}, "run_times": ["r²SCAN+rVV10 relaxation of a strained layer in VASP, 2 runs (32 atoms): 937 to 2,492 s each on 16 vCPUs (AMD EPYC).", "r²SCAN and HSE06 levels of a strained layer in VASP, 2 runs (32 atoms): 923 to 2,894 s each on 16 vCPUs (AMD EPYC).", "r²SCAN levels of a strained layer, without and with spin–orbit coupling, in VASP, 2 runs (32 atoms): 736 to 814 s each on 16 vCPUs (AMD EPYC, Intel Xeon).", "r²SCAN relaxation of the superlattice in VASP (96 atoms): 604 s on 60 vCPUs (Intel Xeon)."]}